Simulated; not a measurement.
{"formula": "Rb2Mo3O10", "space_group": "C2/c", "property": "band gap", "method": {"name": "HSE06, without phonons or spin–orbit coupling, but for the values that name the coupling", "program": "dft"}, "notes": ["HSE06's band edges were sought on its k-mesh, at points where the ground state's bands lie at or near their edges, and where its own levels pointed to a narrower gap. So a place that symmetry doesn't fix is usually taken from those bands, and is only rough.", "Coordinates of k are in the reciprocal axes of the conventional cell."], "values": {"band_gap_eV": 4.91, "gap_type": "indirect", "valence_top_at": "zone-boundary point k = (1, 0, 0)", "conduction_bottom_at": "near k = (0.6, 0.12, −0.4)", "least_direct_gap_eV": 4.96, "least_direct_gap_at": "zone-boundary point k = (1, 0, 0)", "band_gap_with_spin_orbit_eV": 4.9}, "structure": {"cell": {"a": 14.16, "b": 8.179, "c": 9.232, "beta": 97.91}, "sites": [["Rb", "8f", 0.1815, 0.0851, 0.1592], ["Mo", "4e", 0, 0.7874, 0.25], ["Mo", "8f", 0.1079, 0.4283, 0.5227], ["O", "8f", 0.0248, 0.4205, 0.9068], ["O", "8f", 0.0517, 0.0823, 0.883], ["O", "8f", 0.1193, 0.2754, 0.6814], ["O", "8f", 0.142, 0.3103, 0.3859], ["O", "8f", 0.2002, 0.4395, 0.0817]], "relaxed_in": "r²SCAN", "starting_structure": "a calculated one from the Materials Project"}, "ground_state": {"method": "r²SCAN", "program": "dft", "energy_above_hull_meV_per_atom": 0, "band_gap_eV": 3.8, "magnetic_order": "none"}, "notes_on_the_results": {"notes": ["The gap with spin–orbit coupling is HSE06's, less the 0.01 eV that the coupling takes from the gap in r²SCAN on this structure."], "on_the_method": {"known_error": "In our tests on 35 oxides of early transition metals to which it gave over 4 eV, HSE06's gap was always wider than the measured one, mostly an edge of absorption, by 1.0 eV on average."}}, "run_times": {"this_property": ["HSE06 single point with band energies (30 atoms, 16 k-points, bands at 4 k-points): 37 s on 16 vCPUs (AMD EPYC).", "r²SCAN+SOC single point with band energies (30 atoms, 18 k-points, with a search for the band edges over many further k-points): 28 s on 16 vCPUs (AMD EPYC).", "Together these used 17 vCPU-minutes.", "Of these, the runs added for a study of the band edges with spin–orbit coupling (methods run: r²SCAN+SOC) used 7.5 vCPU-minutes.", "A calculation may also rest on runs that weren't added for it."]}}